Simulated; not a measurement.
{"formula": "LaSc3(BO3)4", "space_group": "R32", "property": "relaxed structure and formation energy", "method": {"name": "r²SCAN", "program": "dft", "known_error": "On oxides and halides in our tests, it missed measured formation enthalpies by 0.07 eV per atom and volumes by 1% on average. Its competing phases and elements may have used any of our builds. Put on one zero, their energies agreed within 0.13 meV per atom in nine of ten, but about one magnetic run in fifty ended in another state."}, "notes": ["A learned potential took the relaxation's first steps, and DFT finished it. No distortion of lower symmetry was looked for, except any that an order of spins or orbitals brings, so the crystal may be unstable against one.", "The hull is built from a list of measured and predicted phases of these elements, in the same method. Most of those were relaxed by a learned potential and then loosely by DFT, which in a few left the potential's cell as it was.", "In our tests the cohesive energies of 22 transition metals missed by 0.4 eV per atom on average, and a compound carries its elements' errors in proportion.", "A label such as B1 counts that element's sites, in the structure's order.", "A crystal with this formula and space group has been made, but this one began from another, predicted structure, and needn't have the same arrangement of atoms.", "The gap in r²SCAN is typically 20 to 30% too narrow, by our tests."], "caution": "Some of these results are doubtful; see the notes after them.", "structure": {"cell": {"a": 9.53, "c": 8.478}, "sites": [["La", "3a", 0, 0, 0], ["Sc", "9d", 0.5052, 0, 0], ["B", "3b", 0, 0, 0.5], ["B", "9e", 0.4908, 0, 0.5], ["O", "9e", 0.1452, 0, 0.5], ["O", "9e", 0.6355, 0, 0.5], ["O", "18f", 0.0135, 0.1925, 0.814]], "relaxed_in": "r²SCAN", "before_relaxation": {"source": "a calculated one from the Materials Project", "space_group": "R32", "cell": {"a": 9.624, "c": 8.518}, "sites": [["La", "3a", 0, 0, 0], ["Sc", "9d", 0.5063, 0, 0], ["B", "3b", 0, 0, 0.5], ["B", "9e", 0.4885, 0, 0.5], ["O", "9e", 0.1447, 0, 0.5], ["O", "9e", 0.6328, 0, 0.5], ["O", "18f", 0.0113, 0.1922, 0.8158]]}}, "values": {"formation_energy_eV_per_atom": -3.186, "energy_above_hull_meV_per_atom": 110, "cohesive_energy_eV_per_atom": 6.93, "band_gap_eV": 4.5, "density_g_per_cm3": 3.8, "volume_Å3_per_atom": 11.11, "magnetic_order": "none", "dimensions_of_bonding": 3, "is_polar": false, "nearest_neighbours_Å": {"B–O": 1.37, "Sc–O": 2.06, "La–O": 2.37}, "neighbours": {"La": "6 O at 2.37 Å [LaO₆ trigonal prism]", "Sc": "6 O (2 at 2.06, 2 at 2.22 and 2 at 2.23 Å) [distorted ScO₆ trigonal prism]", "B1 and B2": "3 O at 1.37 to 1.38 Å", "O1 and O2": "1 B at 1.38 Å and 2 Sc at 2.22 to 2.23 Å", "O3": "1 B at 1.37 Å, 1 Sc at 2.06 Å (B–O–Sc 126°) and 1 La at 2.37 Å"}, "shortest_distances_of_other_pairs_Å": {"Sc–Sc": 3.88, "La–Sc": 3.94}, "lowest_mixture_of_other_formulas": [{"formula": "ScBO3", "space_group": "R-3c", "share_of_atoms": 0.75, "formation_energy_eV_per_atom": -3.273, "structure_is_from": "the Materials Project"}, {"formula": "LaBO3", "space_group": "Pnma", "share_of_atoms": 0.25, "formation_energy_eV_per_atom": -3.343, "structure_is_from": "the Materials Project"}], "energy_above_that_mixture_meV_per_atom": 104}, "measured": ["Measured on LaSc3(BO3)4 (monoclinic, C2/c): density 3.8 g/cm³ (single crystal, undoped).", "Measured on LaSc3(BO3)4 (phase not stated): density 3.8 g/cm³ (single crystal).", "Measured on LaSc3B4O12 (Cc): volume 11.10 Å³/atom (diffraction)."], "notes_on_the_results": {"notes": ["Through its 6 O, La shares corners with 6 Sc and 6 B. Through its 6 O, Sc shares corners with 2 La, 4 Sc (Sc–O–Sc 122 to 128°) and 6 B. Through its 3 O, B1 shares corners with 6 Sc. Through its 3 O, B2 shares corners with 2 La and 4 Sc.", "The formation energy is relative to double hcp La, hcp Sc (ferromagnetic in r²SCAN, unlike the real metal; the moments lower that metal by about 40 meV per Sc atom), α-rhombohedral B and O₂ molecules.", "The crystal lies 110 meV per atom above another structure of this formula, one from the Materials Project in space group C2/c. That structure has a formation energy of −3.296 eV per atom and 11.1 Å³ per atom, and is listed with 40 atoms in its primitive cell. On its own mesh of k-points, that structure's gap is 5.0 eV in r²SCAN.", "No moments survive from a start with parallel spins.", "Whether the band gap is direct is left open, since the calculated cell is nearly 4 copies of a smaller one, whose bands it folds together."]}, "run_times": {"relaxation_and_ground_state": ["The learned potential PET-MAD, first guess at the structure, which DFT may not use (20 atoms): 16 s on 4 vCPUs (AMD EPYC).", "r²SCAN single point, 2 runs (20 atoms): 17 s (54 k-points, spin-polarised) and 20 s (176 k-points) on 4 vCPUs (Intel Xeon).", "r²SCAN relaxation (20 atoms, 54 k-points, 5 steps): 29 s on 4 vCPUs (Intel Xeon).", "r²SCAN single point with band energies (20 atoms, 54 k-points, bands at 57 k-points): 14 s on 16 vCPUs (Intel Xeon).", "r²SCAN single point with band energies (20 atoms, 54 k-points, bands at 10 k-points): 20 s on 4 vCPUs (Intel Xeon).", "Together these used 11 vCPU-minutes."]}}